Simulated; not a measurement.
{"series": "ZnO with n Se on anion sites, in a cell of 48 formula units, stress-free", "what_changes": "the number n", "about": "These values are gathered from the members' own records, and the series may have further members that aren't given here. A pair of members is compared in the methods that have both. The methods disagree on it if two put it in opposite orders, each by more than any stated margin, and it's otherwise too close to tell if one is within that margin. Signs are counted likewise. A percentage is null where the mean size is within the margin. Agreement between methods doesn't show that they're right.", "quantities": [{"quantity": "the rock salt phase's energy over the wurtzite phase's, in meV per formula unit", "methods_and_checks": ["DFT, from structures that the learned potential PET-MAD proposed. Each semilocal functional has its own relaxations, and any other method is a single point on those of r²SCAN+rVV10. Rock salt's cations are always quasi-random. The nearest checks against measurements follow, for r²SCAN+rVV10. The dopant's share past which rock salt is lower than wurtzite, against where it first appears in films: 33% off on 4 values (mark 25%). This missed our marks. It's 49% against 35 to 40% in AlScN, 37% against 58% in ZnMgO, and 19% against 30% in AlCrN."], "members": [{"member": "n = 0 (Zn48O48)", "r²SCAN+rVV10": 151.7, "r²SCAN": 205.9, "PBEsol": 224.2, "LDA": 216.7, "HSE06": 263.4, "RPA@r²SCAN": 161.8}, {"member": "n = 1 (Zn48O47Se)", "r²SCAN+rVV10": 184.5, "r²SCAN": 237.3, "PBEsol": 249.7, "LDA": 244.5, "HSE06": 293.2}, {"member": "n = 2 (Zn48O46Se2)", "r²SCAN+rVV10": 214.8, "r²SCAN": 266.1, "PBEsol": 273.4, "LDA": 270.2, "HSE06": 320.6}, {"member": "n = 4 (Zn48O44Se4)", "r²SCAN+rVV10": 242.8, "r²SCAN": 284.6, "PBEsol": 287.5, "LDA": 287.7, "HSE06": 330.6}], "agreement": {"margin": 2.0, "all methods": {"on_each_member's_sign": {"agree": 4, "disagree": 0}, "on_each_pair's_order": {"agree": 6, "disagree": 0}}, "r²SCAN against r²SCAN+rVV10": {"on_each_member's_sign": {"agree": 4, "disagree": 0}, "on_each_pair's_order": {"agree": 6, "disagree": 0}, "mean_difference": 50.0, "mean_absolute_difference_as_percent_of_the_mean_size": 25.2, "mean_absolute_difference_in_changes_between_members_as_percent_of_their_mean_size": 12.7}, "PBEsol against r²SCAN+rVV10": {"on_each_member's_sign": {"agree": 4, "disagree": 0}, "on_each_pair's_order": {"agree": 6, "disagree": 0}, "mean_difference": 60.2, "mean_absolute_difference_as_percent_of_the_mean_size": 30.4, "mean_absolute_difference_in_changes_between_members_as_percent_of_their_mean_size": 29.6}, "LDA against r²SCAN+rVV10": {"on_each_member's_sign": {"agree": 4, "disagree": 0}, "on_each_pair's_order": {"agree": 6, "disagree": 0}, "mean_difference": 56.3, "mean_absolute_difference_as_percent_of_the_mean_size": 28.4, "mean_absolute_difference_in_changes_between_members_as_percent_of_their_mean_size": 21.4}, "HSE06 against r²SCAN+rVV10": {"on_each_member's_sign": {"agree": 4, "disagree": 0}, "on_each_pair's_order": {"agree": 6, "disagree": 0}, "mean_difference": 104.0, "mean_absolute_difference_as_percent_of_the_mean_size": 52.2, "mean_absolute_difference_in_changes_between_members_as_percent_of_their_mean_size": 24.6}}}, {"quantity": "the wurtzite phase's gap, in eV", "methods_and_checks": ["DFT, from structures that the learned potential PET-MAD proposed. Each semilocal functional has its own relaxations, and any other method is a single point on those of r²SCAN+rVV10. The gap counts a defect's level. The nearest checks against measurements follow. The HSE06 gap, against AlScN, AlBN, AlYN and ZnMgO films: 12% off on 13 values (mark 10%); the changes are 39% off; 7 of 8 go the right way. This missed our marks."], "members": [{"member": "n = 0 (Zn48O48)", "r²SCAN+rVV10": 1.21, "r²SCAN": 1.26, "PBEsol": 0.72, "LDA": 0.81, "HSE06": 2.57, "G₀W₀@r²SCAN": 3.09}, {"member": "n = 1 (Zn48O47Se)", "r²SCAN+rVV10": 1.08, "r²SCAN": 1.12, "PBEsol": 0.59, "LDA": 0.66, "HSE06": 2.21}, {"member": "n = 2 (Zn48O46Se2)", "r²SCAN+rVV10": 1.13, "r²SCAN": 1.17, "PBEsol": 0.63, "LDA": 0.71, "HSE06": 2.28}, {"member": "n = 4 (Zn48O44Se4)", "r²SCAN+rVV10": 1.17, "r²SCAN": 1.2, "PBEsol": 0.66, "LDA": 0.73, "HSE06": 2.28}], "agreement": {"margin": 0.03, "all methods": {"on_each_member's_sign": {"agree": 4, "disagree": 0}, "on_each_pair's_order": {"agree": 5, "disagree": 0, "too_close_to_tell": 1}}, "r²SCAN against r²SCAN+rVV10": {"on_each_member's_sign": {"agree": 4, "disagree": 0}, "on_each_pair's_order": {"agree": 5, "disagree": 0, "too_close_to_tell": 1}, "mean_difference": 0.04, "mean_absolute_difference_as_percent_of_the_mean_size": 3.5, "mean_absolute_difference_in_changes_between_members_as_percent_of_their_mean_size": 14.0}, "PBEsol against r²SCAN+rVV10": {"on_each_member's_sign": {"agree": 4, "disagree": 0}, "on_each_pair's_order": {"agree": 5, "disagree": 0, "too_close_to_tell": 1}, "mean_difference": -0.497, "mean_absolute_difference_as_percent_of_the_mean_size": 43.4, "mean_absolute_difference_in_changes_between_members_as_percent_of_their_mean_size": 16.3}, "LDA against r²SCAN+rVV10": {"on_each_member's_sign": {"agree": 4, "disagree": 0}, "on_each_pair's_order": {"agree": 5, "disagree": 0, "too_close_to_tell": 1}, "mean_difference": -0.42, "mean_absolute_difference_as_percent_of_the_mean_size": 36.6, "mean_absolute_difference_in_changes_between_members_as_percent_of_their_mean_size": 27.9}, "HSE06 against r²SCAN+rVV10": {"on_each_member's_sign": {"agree": 4, "disagree": 0}, "on_each_pair's_order": {"agree": 5, "disagree": 0, "too_close_to_tell": 1}, "mean_difference": 1.19, "mean_absolute_difference_as_percent_of_the_mean_size": 103.5, "mean_absolute_difference_in_changes_between_members_as_percent_of_their_mean_size": 179.1}}}, {"quantity": "the barrier to uniform reversal by the layered hexagonal structure, in meV per formula unit", "methods_and_checks": ["DFT, from structures that the learned potential PET-MAD proposed. Each semilocal functional has its own relaxations, and any other method is a single point on those of r²SCAN+rVV10. A barrier is its top over the starting state, so it leaves out the larger climb from any lower structure on the way. Barriers have no measured values. The nearest checks against measurements follow, for r²SCAN+rVV10. The steepest slope of a uniform reversal's energy against its polarisation, in stress-free cells, against alloy films' coercive fields: 4.0 times as large on 9 values (mark 50%). This missed our marks. In clamped AlScN it's 6 times. Films switch by nuclei and moving walls. That slope's relative changes, against those of coercive fields: the changes are 39% off; 12 of 14 go the right way. This met our marks."], "members": [{"member": "n = 0 (Zn48O48)", "r²SCAN+rVV10": 107.6, "r²SCAN": 118.8, "PBEsol": 121.7, "LDA": 124.4, "HSE06": 131.2, "RPA@r²SCAN": 106.7}, {"member": "n = 1 (Zn48O47Se)", "r²SCAN+rVV10": 119.5, "r²SCAN": 129.5, "PBEsol": 130.4, "LDA": 134.3, "HSE06": 141.4}, {"member": "n = 2 (Zn48O46Se2)", "r²SCAN+rVV10": 145.0, "r²SCAN": 154.0, "PBEsol": 153.0, "LDA": 158.6, "HSE06": 165.9}, {"member": "n = 4 (Zn48O44Se4)", "r²SCAN+rVV10": 173.7, "r²SCAN": 180.3, "PBEsol": 175.4, "LDA": 183.8, "HSE06": 190.7}], "agreement": {"margin": 2.0, "all methods": {"on_each_member's_sign": {"agree": 4, "disagree": 0}, "on_each_pair's_order": {"agree": 6, "disagree": 0}}, "r²SCAN against r²SCAN+rVV10": {"on_each_member's_sign": {"agree": 4, "disagree": 0}, "on_each_pair's_order": {"agree": 6, "disagree": 0}, "mean_difference": 9.2, "mean_absolute_difference_as_percent_of_the_mean_size": 6.7, "mean_absolute_difference_in_changes_between_members_as_percent_of_their_mean_size": 6.6}, "PBEsol against r²SCAN+rVV10": {"on_each_member's_sign": {"agree": 4, "disagree": 0}, "on_each_pair's_order": {"agree": 6, "disagree": 0}, "mean_difference": 8.68, "mean_absolute_difference_as_percent_of_the_mean_size": 6.4, "mean_absolute_difference_in_changes_between_members_as_percent_of_their_mean_size": 17.9}, "LDA against r²SCAN+rVV10": {"on_each_member's_sign": {"agree": 4, "disagree": 0}, "on_each_pair's_order": {"agree": 6, "disagree": 0}, "mean_difference": 13.8, "mean_absolute_difference_as_percent_of_the_mean_size": 10.1, "mean_absolute_difference_in_changes_between_members_as_percent_of_their_mean_size": 9.5}, "HSE06 against r²SCAN+rVV10": {"on_each_member's_sign": {"agree": 4, "disagree": 0}, "on_each_pair's_order": {"agree": 6, "disagree": 0}, "mean_difference": 20.9, "mean_absolute_difference_as_percent_of_the_mean_size": 15.3, "mean_absolute_difference_in_changes_between_members_as_percent_of_their_mean_size": 9.3}}}, {"quantity": "the barrier on the lowest free path found, in meV per formula unit", "methods_and_checks": ["DFT, from structures that the learned potential PET-MAD proposed. Each semilocal functional has its own relaxations, and any other method is a single point on those of r²SCAN+rVV10. A barrier is its top over the starting state, so it leaves out the larger climb from any lower structure on the way. On a free path the rows of atoms needn't reverse in step, so its barrier depends on the cell's size. The main method is r²SCAN+rVV10. The other methods have only the saddle that is highest in the main one. Barriers have no measured values. The nearest checks against measurements follow, for r²SCAN+rVV10. The steepest slope of a uniform reversal's energy against its polarisation, in stress-free cells, against alloy films' coercive fields: 4.0 times as large on 9 values (mark 50%). This missed our marks. In clamped AlScN it's 6 times. Films switch by nuclei and moving walls. That slope's relative changes, against those of coercive fields: the changes are 39% off; 12 of 14 go the right way. This met our marks."], "members": [{"member": "n = 0 (Zn48O48)", "r²SCAN+rVV10": 66.9, "r²SCAN": 61.9, "PBEsol": 59.8, "LDA": 67.2, "HSE06": 55.7}, {"member": "n = 1 (Zn48O47Se)", "r²SCAN+rVV10": 63.3, "r²SCAN": 57.7, "PBEsol": 55.7, "LDA": 63.2, "HSE06": 50.7}, {"member": "n = 2 (Zn48O46Se2)", "r²SCAN+rVV10": 64.2, "r²SCAN": 57.9, "PBEsol": 56.2, "LDA": 63.8, "HSE06": 50.5}, {"member": "n = 4 (Zn48O44Se4)", "r²SCAN+rVV10": 66.9, "r²SCAN": 61.7, "PBEsol": 60.0, "LDA": 66.9, "HSE06": 56.2}], "agreement": {"margin": 2.0, "all methods": {"on_each_member's_sign": {"agree": 4, "disagree": 0}, "on_each_pair's_order": {"agree": 4, "disagree": 0, "too_close_to_tell": 2}}, "r²SCAN against r²SCAN+rVV10": {"on_each_member's_sign": {"agree": 4, "disagree": 0}, "on_each_pair's_order": {"agree": 4, "disagree": 0, "too_close_to_tell": 2}, "mean_difference": -5.53, "mean_absolute_difference_as_percent_of_the_mean_size": 8.5, "mean_absolute_difference_in_changes_between_members_as_percent_of_their_mean_size": 31.9}, "PBEsol against r²SCAN+rVV10": {"on_each_member's_sign": {"agree": 4, "disagree": 0}, "on_each_pair's_order": {"agree": 4, "disagree": 0, "too_close_to_tell": 2}, "mean_difference": -7.4, "mean_absolute_difference_as_percent_of_the_mean_size": 11.3, "mean_absolute_difference_in_changes_between_members_as_percent_of_their_mean_size": 28.1}, "LDA against r²SCAN+rVV10": {"on_each_member's_sign": {"agree": 4, "disagree": 0}, "on_each_pair's_order": {"agree": 4, "disagree": 0, "too_close_to_tell": 2}, "mean_difference": -0.05, "mean_absolute_difference_as_percent_of_the_mean_size": 0.3, "mean_absolute_difference_in_changes_between_members_as_percent_of_their_mean_size": 16.3}, "HSE06 against r²SCAN+rVV10": {"on_each_member's_sign": {"agree": 4, "disagree": 0}, "on_each_pair's_order": {"agree": 4, "disagree": 0, "too_close_to_tell": 2}, "mean_difference": -12.1, "mean_absolute_difference_as_percent_of_the_mean_size": 18.4, "mean_absolute_difference_in_changes_between_members_as_percent_of_their_mean_size": 77.0}}}, {"quantity": "the polarisation that reverses by the layered hexagonal structure, in μC/cm²", "methods_and_checks": ["DFT, from structures that the learned potential PET-MAD proposed. Each semilocal functional has its own relaxations, and any other method is a single point on those of r²SCAN+rVV10. The nearest checks against measurements follow, for r²SCAN+rVV10. The polarisation, against the remanent one of AlScN, AlBN, AlYN, AlGdN, GaScN and ZnMgO films: 7% off on 15 values (mark 10%); the changes are 37% off; 6 of 6 go the right way. This met our marks."], "members": [{"member": "n = 0 (Zn48O48)", "r²SCAN+rVV10": 85.4, "r²SCAN": 84.9, "PBEsol": 85.6, "LDA": 88.3}, {"member": "n = 1 (Zn48O47Se)", "r²SCAN+rVV10": 84.6, "r²SCAN": 84.1, "PBEsol": 84.9, "LDA": 87.4}, {"member": "n = 2 (Zn48O46Se2)", "r²SCAN+rVV10": 83.5, "r²SCAN": 83.0, "PBEsol": 83.6, "LDA": 86.1}, {"member": "n = 4 (Zn48O44Se4)", "r²SCAN+rVV10": 81.8, "r²SCAN": 81.3, "PBEsol": 81.7, "LDA": 84.2}], "agreement": {"margin": 0.3, "all methods": {"on_each_member's_sign": {"agree": 4, "disagree": 0}, "on_each_pair's_order": {"agree": 6, "disagree": 0}}, "r²SCAN against r²SCAN+rVV10": {"on_each_member's_sign": {"agree": 4, "disagree": 0}, "on_each_pair's_order": {"agree": 6, "disagree": 0}, "mean_difference": -0.5, "mean_absolute_difference_as_percent_of_the_mean_size": 0.6, "mean_absolute_difference_in_changes_between_members_as_percent_of_their_mean_size": 0.0}, "PBEsol against r²SCAN+rVV10": {"on_each_member's_sign": {"agree": 4, "disagree": 0}, "on_each_pair's_order": {"agree": 6, "disagree": 0}, "mean_difference": 0.125, "mean_absolute_difference_as_percent_of_the_mean_size": 0.2, "mean_absolute_difference_in_changes_between_members_as_percent_of_their_mean_size": 10.9}, "LDA against r²SCAN+rVV10": {"on_each_member's_sign": {"agree": 4, "disagree": 0}, "on_each_pair's_order": {"agree": 6, "disagree": 0}, "mean_difference": 2.68, "mean_absolute_difference_as_percent_of_the_mean_size": 3.2, "mean_absolute_difference_in_changes_between_members_as_percent_of_their_mean_size": 14.3}}}]}